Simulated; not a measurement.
{"formula": "PbClF", "space_group": "P4/nmm", "property": "dielectric response", "method": {"name": "r²SCAN perturbation theory, at 0 K", "program": "dft", "known_error": "In our tests of r²SCAN on salts of Pb or Bi, without spin–orbit coupling, the static permittivity was typically 17% from the measured one and up to 68% (12 crystals), and no electronic permittivity under 10 was compared with a measurement."}, "notes": ["The indices and the reflectance, at normal incidence, hold well below the gap and above the vibrations, and the polarisability is by Clausius and Mossotti's relation. A single permittivity is a mean over directions, and the single index and the reflectance follow from the mean electronic permittivity. The principal indices are listed lowest first, and the birefringence is their spread.", "Tensors have x along a and y in the plane of a and b, and a Born tensor is that of the atom at its site's listed position, with a row for each direction of the field.", "The listed frequencies are harmonic, at Γ and transverse, with each degenerate set given once. Stability away from Γ wasn't calculated.", "The remaining notes are on the crystal's structure and ground state.", "Without spin–orbit coupling, the gap in r²SCAN of a halide of Tl or Pb is typically about 10% too narrow.", "With spin–orbit coupling a gap in r²SCAN is usually too narrow, so it needn't be nearer the real one than the gap without."], "structure": {"origin_choice": 2, "cell": {"a": 4.108, "c": 7.262}, "sites": [["Pb", "2c", 0.25, 0.25, 0.2043], ["Cl", "2c", 0.25, 0.25, 0.6502], ["F", "2a", 0.75, 0.25, 0]], "relaxed_in": "r²SCAN", "starting_structure": "a measured one from the Crystallography Open Database"}, "values": {"static_permittivity": 44.8, "electronic_permittivity": 4.28, "ionic_permittivity": 40.5, "refractive_index": 2.07, "principal_refractive_indices": [1.985, 2.111, 2.111], "birefringence": 0.126, "reflectance_below_the_gap": 0.121, "electronic_polarisability_Å3_per_formula_unit": 7.64, "static_permittivity_tensor": [[54.6, 0, 0], [0, 54.6, 0], [0, 0, 25.2]], "electronic_permittivity_tensor": [[4.46, 0, 0], [0, 4.46, 0], [0, 0, 3.94]], "born_charges_e": [{"site": "Pb", "mean": 3.59, "tensor": [[3.73, 0, 0], [0, 3.73, 0], [0, 0, 3.31]]}, {"site": "Cl", "mean": -1.75, "tensor": [[-1.96, 0, 0], [0, -1.96, 0], [0, 0, -1.34]]}, {"site": "F", "mean": -1.83, "tensor": [[-1.77, 0, 0], [0, -1.77, 0], [0, 0, -1.97]]}], "infrared_active_frequencies_cm-1": [68, 84, 172, 293], "permittivity_that_each_adds": [32.3, 6.67, 1.12, 0.4], "other_optical_frequencies_cm-1": [43, 106, 131, 163, 227, 239], "highest_polar_longitudinal_frequency_cm-1": 352}, "measured": ["The measured refractive index is 2.006, for light of 589 nm polarised along c (quoted by Swanson and Tatge, 1953).", "The measured refractive index is 2.145, for light of 589 nm polarised in the basal plane (quoted by Swanson and Tatge, 1953).", "An index that is measured with visible or near-infrared light lies above its long-wavelength limit, and the more so the nearer the light is to the gap.", "Measured: refractive index 2.1 (matlockite, at 589 nm).", "Measured: refractive index 2.15 (single crystal, at 420 nm)."], "ground_state": {"method": "r²SCAN", "program": "dft", "energy_above_hull_meV_per_atom": 0, "magnetic_order": "none"}, "notes_on_the_results": {"notes": ["Of the 40.5 that the ions add to the mean permittivity, 32.3 comes from the vibration at 68 cm⁻¹ (kinetic energy 68% Cl, 20% Pb and 12% F) and 6.67 from that at 84 cm⁻¹ (73% Cl and 19% Pb). The polar vibrations' mean frequency, weighted by what each adds and taken over inverse squares, is 71 cm⁻¹.", "The lowest optical vibration's kinetic energy is 100% Pb, and the highest one's 85% F and 14% Cl.", "The structure's symmetry forbids piezoelectricity."]}, "run_times": {"this_property": ["r²SCAN DFPT Γ-point phonons, permittivity and Born charges with their ground state (6 atoms, 72 k-points, further k-points of its own for the field's response): 24 s on 4 vCPUs (AMD EPYC).", "r²SCAN DFPT Γ-point phonons with their ground state (6 atoms, 294 k-points): 18 s on 16 vCPUs (AMD EPYC).", "Together these used 6.4 vCPU-minutes."]}}